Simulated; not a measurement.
{"material": "amorphous Zn₈₀Al₁₁In₉ oxide", "family": "amorphous oxide semiconductors", "design": {"base": "Zn", "second": "In", "second_percent": 9, "third": "Al", "third_percent": 11, "fourth": null, "fourth_percent": 0}, "nominal_atomic_percent": {"Al": 5.24, "In": 4.29, "O": 52.38, "Zn": 38.1}, "method": "The learned potential PET-MAD-S 1.6 cooled 6 melts of about 101 atoms (starting temperature 2400 to 2700 K) at 52 to 60 K/ps, with its pressure corrected to DFT's, to 45% of their starting temperature, and then to 300 K in a few ps. r²SCAN+rVV10 then relaxed each glass's atoms and volume at 0 K. Springs kept the hot anions from pairing. So fast a quench leaves more disorder than a real glass has, and the composition may really crystallise or unmix. VASP then calculated the cells in r²SCAN+rVV10 at one k-point, without spin. A cell counts as relaxed if no force is over 0.15 eV/Å. A learned potential proposes how the ions follow a strain or a field, and directions in which it slides are pinned. That can leave one cell's modulus a fifth too high. The moduli are Voigt's averages, an upper bound. Neighbours are counted within 1.32 times the cation's usual distance to its three nearest anions, and their means are over the cations. The mean bond length averages each kind of bond's median. The formation energy is from the elements' crystals and molecules, whose runs had their own cutoff and k-meshes, with no correction. The electrons' responses are plain r²SCAN's. ε∞ is from our DFT code, by perturbation theory on a 3×3×3 mesh, with the cells as VASP had relaxed them. The ions' part of κ is VASP's, with Born charges from a finite field at one k-point. The spectrum is VASP's, of independent electrons on a 3×3×3 mesh, with the empty bands raised by HSE06's shift. Tauc's line is fitted where α is 30,000 to 200,000 per cm, and no gap is given where it ends well below the cells' lowest transitions. The index is at 633 nm, from our DFT code's ε∞, with that spectrum's dispersion.", "check_against_measurements": {"summary": "Against measurements on dense films and bulk glasses of oxides and oxynitrides, this method's mean error, and its root-mean-square error in a change, were: density 1% low and 5% (45 cases); Young's modulus 18% low and 21% (29 cases); index 1% high and 3% (34 cases); dielectric constant κ 3% low and 37% (76 cases); Tauc gap 13% low and 23% (31 cases, and 1 with no value). Over amorphous materials of all sorts, they were 1% high and 2% for 50 bond lengths, and 1% high and 13% for 53 coordination numbers. No formation energy or thermal conductivity was compared. Those cases had ε∞ from VASP's finite field at one k-point, so the index and κ with our DFT code's ε∞ haven't been compared with measurements.", "properties": {"density": {"bar": "met", "least_change_taken_as_resolved": "12%"}, "Young's modulus": {"bar": "missed, with an error in a change of 21% (23% among films), against a bar of 11% and 64% for predicting no change", "least_change_taken_as_resolved": "26%"}, "refractive index": {"bar": "missed, with an error in a change of 4.1% among films, against a bar of 3.5% and 19% for predicting no change", "least_change_taken_as_resolved": "7%"}, "dielectric constant κ": {"bar": "missed, with an error in a change of 37% (45% among films), against a bar of 15% and 90% for predicting no change", "least_change_taken_as_resolved": "57%"}, "mean bond length": {"bar": "missed, with an error in a change of 2.7% among films, against a bar of 2% and 22% for predicting no change", "least_change_taken_as_resolved": "4%"}, "mean coordination number": {"bar": "missed, with an error in a change of 13% (15% among films), against a bar of 10% and 69% for predicting no change", "least_change_taken_as_resolved": "17%"}}}, "density_g_per_cm3": {"mean": 5.446, "standard_error": 0.066, "cells": 6}, "youngs_modulus_gpa": {"mean": 98.148, "standard_error": 3.248, "cells": 6}, "refractive_index": {"mean": 2.066, "standard_error": 0.016, "cells": 4}, "static_dielectric_constant": {"mean": 11.984, "standard_error": 0.216, "cells": 4}, "mean_coordination": {"mean": 4.284, "standard_error": 0.036, "cells": 6}, "mean_bond_length_angstrom": {"mean": 1.979, "standard_error": 0.002, "cells": 6}, "formation_energy_ev_per_atom": {"mean": -1.776, "standard_error": 0.008, "cells": 6}, "reuss_lower_bound_on_youngs_modulus_gpa": 91.8, "neighbours": {"Al": {"O": {"number": 4.125, "median_distance_angstrom": 1.774}}, "In": {"O": {"number": 5.269, "median_distance_angstrom": 2.131}}, "O": {"Al": {"number": 0.415, "median_distance_angstrom": 1.774}, "In": {"number": 0.431, "median_distance_angstrom": 2.131}, "Zn": {"number": 3.047, "median_distance_angstrom": 1.985}}, "Zn": {"O": {"number": 4.195, "median_distance_angstrom": 1.985}}}, "notes_on_the_results": {"remarks": ["HSE06's highest filled and lowest empty levels at Γ, which may be a defect's, lie 2.35, 2.69, 2.44, 2.73 eV apart in the cells. It puts the six levels on each side of the gap 1.26 eV further apart, on average, than r²SCAN does.", "No Tauc gap is given, since the fitted line ends below the cells' lowest transitions.", "The cells' own indices are 2.085, 2.056, 2.097, 2.024, and those cells' mean density is 5.391 g/cm³."]}, "run_times": ["r²SCAN response to a field in our DFT code, 4 runs (96 to 103 atoms): 24 to 32 s each on one H100."]}